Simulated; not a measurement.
{"formula": "V8Cr", "space_group": "I4/mmm", "property": "a calculation that gave no result", "of": {"calculation": "the spins' linear response", "settings": {"transition": "Néel", "functional": "r2SCAN"}}, "method": {"name": "the spins' linear response, for the crystal as relaxed in r²SCAN", "program": "dft"}, "notes": ["The remaining notes are on the crystal's structure and ground state.", "r²SCAN puts the magnetic metals Cr, Fe and Co too low in energy beside many of their compounds, so one that has been made can seem unstable, most of all where that element is among its competing phases."], "caution": "The crystal's structure or ground state is in some doubt; see the notes after the results.", "structure": {"cell": {"a": 8.938, "c": 2.962}, "sites": [["V", "8h", 0.338, 0.338, 0], ["V", "8i", 0.3332, 0, 0], ["Cr", "2a", 0, 0, 0]], "relaxed_in": "r²SCAN", "starting_structure": "a calculated one from the Alexandria database"}, "ground_state": {"method": "r²SCAN", "program": "dft", "energy_above_hull_meV_per_atom": 10, "magnetic_order": "antiferromagnetic"}, "notes_on_the_results": {"notes": ["The calculation in r²SCAN gave no ordering temperature. The response didn't end in the time that it was given, so there are no values.", "The remaining notes are on the crystal's structure and ground state.", "DFT often gives a metal weak moments that the real one lacks, so this one's may not be real.", "In its magnetic order, a distortion strains the crystal by up to 2.1% and shifts atoms by up to 0.02 Å, which is averaged out in the structure that is given."]}, "run_times": {"this_calculation": ["r²SCAN single point (18 atoms, 60 k-points, spin-polarised, light settings): 45 s on 4 vCPUs (Intel Xeon).", "r²SCAN single point with exchange couplings, unfinished (18 atoms, 441 k-points, spin-polarised): 5.0 h on 16 vCPUs (AMD EPYC).", "Together these used 80 vCPU-hours."]}}